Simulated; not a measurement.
{"formula": "V5Al2C3", "space_group": "R-3m", "property": "phonon spectrum", "method": {"name": "harmonic phonons by finite displacements in r²SCAN", "program": "The DFT code for the forces and phonopy 4.13 for the interpolation, with our own scripts for the force constants and sums", "known_error": "In our tests on crystals that r²SCAN makes metals without moments, the entropy at 298 K was typically 2% from the measured one and at worst 13% too low (13 crystals), the highest optical frequency at Γ, without any longitudinal shift, typically 4% and at worst 14% (14), and the zone's boundary wasn't tested."}, "notes": ["The force constants are from frozen waves at 8 distinct wavevectors, on a superlattice that is at least 11 Å across.", "The electrons are smeared by 0.15 eV, which weakens any anomaly that comes from the Fermi surface.", "The sums over the modes are given whether or not the crystal survives to each temperature, and leave out anharmonicity, thermal expansion and the electrons' part.", "The k-points can move a metal's low modes far: in our tests a denser mesh raised one by half in one metal, and made a large imaginary one real in another.", "An instability that the Fermi surface causes between the calculated wavevectors could be missed, as could a weak one to a uniform strain.", "The Debye temperature is that of a Debye spectrum with the same mean frequency, and can lie far from the usual one, which rests on the sound waves.", "The dispersion's lines are in the reciprocal axes of the conventional cell, and run from Γ up to the wave that doubles the primitive cell. A point with * is interpolated, which is least sure for the lowest branches, and can make a real mode imaginary.", "Wavevectors q are in the reciprocal axes of the conventional cell."], "structure": {"cell": {"a": 2.899, "c": 46.419}, "sites": [["V", "3a", 0, 0, 0], ["V", "6c", 0, 0, 0.1907], ["V", "6c", 0, 0, 0.2836], ["Al", "6c", 0, 0, 0.0962], ["C", "3b", 0, 0, 0.5], ["C", "6c", 0, 0, 0.3599]], "relaxed_in": "r²SCAN", "starting_structure": "a calculated one, made by putting other elements into a structure from the Materials Project or the Crystallography Open Database and relaxing it with the learned potential PET-OMat"}, "values": {"has_imaginary_modes": false, "highest_frequency_cm-1": 745, "optical_frequencies_at_gamma_cm-1": [98, 98, 142, 142, 146, 191, 191, 203, 203, 226, 256, 256, 259, 259, 325, 335, 381, 391, 612, 649, 649, 658, 661, 661, 693, 693, 704], "frequencies_at_zone_boundary_cm-1": {"q = (0, 0, 3/2)": [56, 56, 63, 63, 84, 95, 164, 164, 174, 174, 208, 208, 255, 256, 256, 259, 259, 292, 363, 368, 394, 612, 650, 650, 658, 661, 661, 693, 693, 704], "q = (0, 1/2, 1)": [196, 198, 243, 255, 256, 261, 262, 263, 266, 277, 285, 289, 307, 311, 328, 343, 345, 357, 361, 387, 393, 608, 635, 636, 648, 665, 695, 703, 717, 745], "q = (1/2, 0, 1/2)": [196, 197, 244, 252, 255, 259, 262, 267, 272, 277, 280, 285, 313, 318, 320, 337, 352, 354, 362, 385, 394, 608, 635, 636, 648, 665, 695, 703, 717, 745]}, "dispersion_cm-1": {"(ζ, 0, 0)": {"ζ = 0": [0, 0, 0, 98, 98, 142, 142, 146, 191, 191, 203, 203, 226, 256, 256, 259, 259, 325, 335, 381, 391, 612, 649, 649, 658, 661, 661, 693, 693, 704], "ζ = 3/4": [156, 163, 169, 172, 200, 213, 219, 225, 238, 253, 263, 263, 267, 280, 282, 304, 322, 335, 359, 366, 370, 618, 643, 653, 654, 672, 678, 683, 699, 709], "ζ = 3/2": [196, 198, 243, 255, 256, 261, 262, 263, 266, 277, 285, 289, 307, 311, 328, 343, 345, 357, 361, 387, 393, 608, 635, 636, 648, 665, 695, 703, 717, 745]}, "(ζ, ζ, 0)": {"ζ = 0": [0, 0, 0, 98, 98, 142, 142, 146, 191, 191, 203, 203, 226, 256, 256, 259, 259, 325, 335, 381, 391, 612, 649, 649, 658, 661, 661, 693, 693, 704], "ζ = 1/3*": [228, 228, 250, 271, 272, 273, 291, 294, 296, 303, 304, 311, 315, 322, 336, 340, 351, 352, 354, 363, 363, 628, 628, 649, 676, 703, 703, 704, 704, 738], "ζ = 1/2": [196, 198, 243, 255, 256, 261, 262, 263, 266, 277, 285, 289, 307, 311, 328, 343, 345, 357, 361, 387, 393, 608, 635, 636, 648, 665, 695, 703, 717, 745]}, "(0, 0, ζ)": {"ζ = 0": [0, 0, 0, 98, 98, 142, 142, 146, 191, 191, 203, 203, 226, 256, 256, 259, 259, 325, 335, 381, 391, 612, 649, 649, 658, 661, 661, 693, 693, 704], "ζ = 3/4*": [30, 30, 45, 85, 85, 128, 152, 152, 184, 184, 206, 206, 240, 256, 256, 259, 259, 307, 350, 376, 393, 612, 649, 649, 658, 661, 661, 693, 693, 704], "ζ = 3/2": [56, 56, 63, 63, 84, 95, 164, 164, 174, 174, 208, 208, 255, 256, 256, 259, 259, 292, 363, 368, 394, 612, 650, 650, 658, 661, 661, 693, 693, 704]}}, "density_of_states": {"bin_width_cm-1": 40, "percent_of_modes": [0, 0, 1, 2, 6, 9, 18, 14, 13, 7, 0, 0, 0, 0, 0, 6, 12, 11, 2]}, "mean_frequency_cm-1": 395, "mean_frequency_by_element_cm-1": {"V": 293, "Al": 272, "C": 645}, "debye_temperature_of_the_mean_frequency_K": 757, "widest_gap_cm-1": 214, "branch_groups": [{"branches": 21, "range_cm-1": [0, 394], "kinetic_energy_percent": {"V": 69, "Al": 29}}, {"branches": 9, "range_cm-1": [608, 745], "kinetic_energy_percent": {"C": 94}}], "zero_point_energy_meV_per_atom": 73.4, "vibrational_free_energy_meV_per_atom": {"50 K": 73, "100 K": 73, "200 K": 67, "298 K": 54, "600 K": -19, "1000 K": -172}, "vibrational_entropy_J_per_K_mol_atoms": {"50 K": 0.3, "100 K": 2.3, "200 K": 9.1, "298 K": 15.6, "600 K": 30.3, "1000 K": 42.3}, "isochoric_heat_capacity_J_per_K_mol_atoms": {"50 K": 0.9, "100 K": 5.9, "200 K": 14.1, "298 K": 18.3, "600 K": 22.9, "1000 K": 24.1}, "isochoric_specific_heat_at_298_K_J_per_g_K": 0.532, "mean_on_site_force_constant_N_per_m": {"V": 286, "Al": 125, "C": 303}, "rms_displacement_along_one_axis_at_298_K_Å": {"V": 0.051, "Al": 0.071, "C": 0.058}, "rms_displacement_along_one_axis_at_0_K_Å": {"V": 0.035, "Al": 0.05, "C": 0.049}, "rms_displacement_by_axis_at_298_K_Å": {"V": {"c": 0.051, "perpendicular to c": 0.051}, "Al": {"c": 0.06, "perpendicular to c": 0.076}, "C": {"c": 0.061, "perpendicular to c": 0.056}}}, "ground_state": {"method": "r²SCAN", "program": "dft", "energy_above_hull_meV_per_atom": 3, "magnetic_order": "none"}, "notes_on_the_results": {"notes": ["The zone's boundary is listed only where a wave doubles the cell. The softest mode there has 78% of its kinetic energy on V and 12% on C, and moves the atoms mostly perpendicular to c."]}, "run_times": {"this_property": ["r²SCAN single point, 76 runs: from 13 s (10 atoms, 1,568 k-points) to 9.3 min (40 atoms, 392 k-points) on 16 vCPUs, summing to 3.2 h.", "phonopy, phonon spectrum and thermal properties from given force constants (10 atoms): 2 s on 4 vCPUs (Intel Xeon).", "phonopy, phonon density of states from given force constants (10 atoms): 2 s on 4 vCPUs (Intel Xeon).", "phonopy, phonon dispersion from given force constants (10 atoms): 1 s on 4 vCPUs (Intel Xeon).", "Together these used 51 vCPU-hours."]}}